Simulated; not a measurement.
{"material": "Ti₂AlC on GaAs(001)", "family": "semiconductors under one contact", "design": {"semiconductor": "GaAs", "face": "(001)", "contact": "Ti2AlC"}, "name": "Ti₂AlC on GaAs(001)", "semiconductor": "GaAs", "semiconductor_face": "(001)", "contact": "Ti2AlC", "contact_structure": "MAX phase", "contact_space_group": "P6_3/mmc", "spin": "none, so any magnetic order is left out", "terminating_element": null, "segregated_element": null, "method": "Periodic cells of alternating semiconductor and contact, each with two interfaces and its own orientation of the contact, which takes the strain. The learned potential PET-MAD chose each cell's endings and arrangement. Our DFT code then relaxed all but the semiconductor's middle in r²SCAN (PAW, 480 eV). A barrier joins r²SCAN's Fermi level to the bulk's HSE06 band edges through the electrostatic potential in that middle, with spin–orbit coupling in the valence edge. It and the interface energy are means of the cell's two interfaces. The interface energy is against the bulk semiconductor and the strained contact, whose strain energy is the learned potential's, at the chemical potentials given, which are in the middle of any range that is left free, and against the pure element for any added atoms. That with no reservoir has each cell at the potentials that favour it least, of those that the two crystals allow. A relaxation has settled once its forces are under 0.12 eV/Å and the next step promises under 0.03 eV, or once they are under 0.35 eV/Å and two steps have gained under 0.03 eV.", "check_against_measurements": {"summary": "The calculated electron barriers were compared with 84 published values, for cleanly laid metals and a few silicides on 16 semiconductors, and their difference between two semiconductors under one contact was 0.42 eV off (root mean square), or 0.38 eV without two partly finished cases. Diamond, SiC, GaN and ZnO were then set aside, as their barriers had been 0.6 to 1.2 eV off in separate checks of changing the contact, and on the other eleven it was 0.30 eV off, against 0.58 eV for predicting none, with barriers that were 0.16 eV too low on average, and nearly 0.4 eV on ZnS, ZnTe and CdTe. The difference between two contacts on one III–V crystal was worse than predicting none, and so was that between two nitrides or other such compounds on Si or Ge. On Ge, counting a later comparison, six of the seven contacts that were calculated under 0.35 eV measure 0.49 to 0.60. The ordered alloys, InAs, GaSb, AlSb, AlP, BP, BAs, BeTe, CdSe, the polar faces of CdS, compound contacts on any of these but Si and Ge, hole barriers, interface energies and the effect of changing the face are unchecked.", "properties": {"electron barrier": {"bar": "missed, with an error in a change of 0.42 eV, against a bar of 0.40 and 1.50 for predicting no change, once two partly finished cases are counted", "least_change_taken_as_resolved": "0.45 eV"}}, "failed": {"a barrier's change between two contacts on one III–V crystal": "an error in a change of 0.22 eV, against a bar of 0.40 and 0.17 for predicting no change", "a barrier's change between two nitrides or other such compounds on Si or Ge": "an error in a change of 0.36 eV, against a bar of 0.40 and 0.26 for predicting no change"}}, "notes": ["arsenic's chemical potential is against its layers as r²SCAN relaxed them, which lie much further apart than in grey arsenic", "every interface is clean and at 0 K; the search lets the outer 3 to 4 Å of each crystal mix, which for a reactive metal can take up most or all of the contact, as that may be only 11 Å thick", "the search is short and can miss the lowest arrangement, and the barriers have no image lowering or band bending", "the k-mesh is shifted to leave out the zone's centre, so states at a band's very edge aren't sampled; a negative barrier means that the Fermi level lies in the band, and its size is rough", "VASP supplied the band edges' small steps from the k-mesh to the true extrema, and the spin–orbit shift"], "caution": "Some of these results are doubtful; see the notes after them.", "electron_barrier_eV": 0.42, "hole_barrier_eV": 0.8, "hse06_band_gap_eV": 1.23, "interface_energy_J_per_m2": -0.15, "interface_energy_with_no_reservoir_J_per_m2": 1.45, "values_are": "means over the cells", "cells_without_a_result": 0, "barrier_standard_error_eV": 0.14, "barrier_standard_error_is": "from the 0.14 eV by which such a contact's cells usually scatter", "chemical_potentials_against_the_elements_eV": {"Ga": -0.45, "As": -0.45, "Ti": -0.55, "Al": -1.1, "C": -1.1}, "cells": [{"contact_face": "(0001)", "contact_strains_percent": [3.2, -3.6], "area_angstrom2": 96.5, "formula": "C36Al24As54Ga48Ti75", "electron_barrier_eV": 0.42, "hole_barrier_eV": 0.8, "interface_energy_J_per_m2": -0.15, "k_mesh": [4, 4, 1], "largest_force_eV_per_angstrom": 0.102, "relaxation_settled": true, "thickest_mixed_layer_angstrom": 0.8, "contact_atoms": 135, "contact_atoms_over_3.6_angstrom_from_the_semiconductors": 91, "structure_from_the_learned_potential": {"lattice_angstrom": [[4.01, 8.019, 0.0], [-8.019, 8.019, 0.0], [2.207, 0.009, 42.808]], "species": ["Ti", "Ti", "Ti", "Ti", "Ti", "Ti", "Ti", "Ti", "Ti", "Ti", "Ti", "Ti", "C", "C", "C", "C", "C", "C", "C", "C", "C", "C", "C", "C", "Ti", "Ti", "Ti", "Ti", "Ti", "Ti", "Ti", "Ti", "Ti", "Ti", "Ti", "Ti", "As", "As", "As", "As", "As", "As", "Ga", "Ga", "Ga", "Ti", "Ti", "Ga", "Ga", "Ga", "As", "As", "As", "As", "As", "As", "Ga", "Ga", "Ga", "Ga", "Ga", "Ga", "As", "As", "As", "As", "As", "As", "Ga", "Ga", "Ga", "Ga", "Ga", "Ga", "As", "As", "As", "As", "As", "As", "Ga", "Ga", "Ga", "Ga", "Ga", "Ga", "As", "As", "As", "As", "As", "As", "Ga", "Ga", "Ga", "Ga", "Ga", "Ga", "As", "As", "As", "As", "As", "As", "Ga", "Ga", "Ga", "Ga", "Ga", "Ga", "As", "As", "As", "As", "As", "As", "Ga", "Ga", "Ga", "Ga", "Ga", "Ga", "As", "As", "As", "As", "As", "As", "Ga", "Ga", "Ga", "Ga", "Ga", "Ti", "Ga", "As", "As", "As", "As", "As", "As", "Ti", "Ti", "Ti", "Ti", "Ti", "Ti", "Ti", "Ti", "Ti", "Ti", "Ti", "Ti", "C", "C", "C", "C", "C", "C", "C", "C", "C", "C", "C", "C", "Ti", "Ti", "Ti", "Ti", "Ti", "Ti", "Ti", "Ti", "Ti", "Ti", "Ti", "Ti", "Al", "Al", "Al", "Al", "Al", "Al", "Al", "Al", "Al", "Al", "Al", "Al", "Ti", "Ti", "Ti", "Ti", "Ti", "Ti", "Ti", "Ti", "Ti", "Ti", "Ti", "Ti", "C", "C", "C", "C", "C", "C", "C", "C", "C", "C", "C", "C", "Ti", "Ti", "Ti", "Ti", "Ti", "Ti", "Ti", "Ti", "Ti", "Ti", "Ti", "Ti", "Al", "Al", "Al", "Al", "Al", "Al", "Al", "Al", "Al", "Al", "Al", "Al"], "cartesian_positions_angstrom": [[-2.707, 5.386, -15.672], [-4.376, 8.103, -15.668], [-1.354, 8.073, -15.664], [0.323, 5.407, -15.658], [-1.025, 2.727, -15.648], [-0.016, 10.728, -15.648], [-6.033, 10.768, -15.642], [1.657, 8.063, -15.642], [-1.671, 13.415, -15.644], [-7.366, 8.079, -15.637], [-4.675, 13.424, -15.63], [-3.021, 10.763, -15.63], [-2.849, 7.187, -14.58], [-5.805, 7.214, -14.522], [-1.155, 4.517, -14.52], [-4.498, 9.879, -14.514], [0.523, 1.847, -14.512], [1.872, 4.51, -14.492], [0.19, 7.164, -14.496], [-1.476, 9.819, -14.494], [3.224, 7.168, -14.472], [1.528, 9.838, -14.475], [-3.11, 12.534, -14.472], [-4.132, 4.482, -14.472], [-1.325, 6.288, -13.405], [-4.294, 6.292, -13.374], [3.08, 8.943, -13.364], [-2.597, 3.58, -13.366], [-2.976, 8.942, -13.354], [0.372, 3.652, -13.351], [-1.547, 11.557, -13.34], [0.073, 8.924, -13.337], [-3.187, 14.302, -13.324], [1.753, 6.251, -13.32], [-5.961, 9.025, -13.315], [-4.587, 11.685, -13.303], [-2.978, 7.18, -11.386], [-0.009, 5.552, -11.357], [0.109, 10.615, -11.336], [-4.54, 13.64, -11.308], [-4.511, 10.044, -11.27], [0.002, 2.052, -11.243], [-5.562, 7.401, -11.12], [-2.123, 12.715, -11.061], [1.734, 7.589, -11.046], [1.785, 3.927, -10.831], [-2.097, 9.802, -10.526], [-1.973, 2.303, -9.778], [-1.716, 6.132, -9.625], [-6.163, 9.83, -9.319], [-2.091, 11.757, -8.734], [1.94, 8.137, -8.651], [-5.936, 7.61, -8.587], [-1.848, 8.23, -8.474], [1.92, 4.098, -8.356], [-2.023, 4.159, -8.322], [-4.039, 15.929, -7.237], [-0.159, 12.058, -7.162], [-3.975, 11.999, -7.151], [-3.921, 7.995, -7.122], [0.051, 8.106, -7.033], [-0.027, 4.011, -6.912], [-0.003, 1.904, -5.699], [0.011, 6.074, -5.635], [0.008, 10.1, -5.658], [-4.029, 6.006, -5.691], [-4.007, 10.007, -5.701], [-4.012, 13.998, -5.712], [-6.015, 6.015, -4.253], [-6.015, 10.024, -4.253], [2.005, 6.015, -4.253], [-2.005, 2.005, -4.253], [-2.005, 6.015, -4.253], [-2.005, 10.024, -4.253], [-6.015, 8.019, -2.835], [2.005, 4.01, -2.835], [2.005, 8.019, -2.835], [-2.005, 4.01, -2.835], [-2.005, 8.019, -2.835], [-2.005, 12.029, -2.835], [-4.01, 4.01, -1.418], [-4.01, 8.019, -1.418], [-4.01, 12.029, -1.418], [0.0, 0.0, -1.418], [0.0, 4.01, -1.418], [0.0, 8.019, -1.418], [-4.01, 6.015, 0.0], [-4.01, 10.024, 0.0], [-4.01, 14.034, 0.0], [0.0, 2.005, 0.0], [0.0, 6.015, 0.0], [0.0, 10.024, 0.0], [-2.005, 2.005, 1.418], [-2.005, 6.015, 1.418], [-2.005, 10.024, 1.418], [-6.015, 6.015, 1.418], [-6.015, 10.024, 1.418], [2.005, 6.015, 1.418], [-2.005, 4.01, 2.835], [-2.005, 8.019, 2.835], [-2.005, 12.029, 2.835], [-6.015, 8.019, 2.835], [2.005, 4.01, 2.835], [2.005, 8.019, 2.835], [0.0, 0.0, 4.253], [0.0, 4.01, 4.253], [0.0, 8.019, 4.253], [-4.01, 4.01, 4.253], [-4.01, 8.019, 4.253], [-4.01, 12.029, 4.253], [-0.029, 2.028, 5.679], [-0.029, 6.011, 5.689], [0.048, 10.028, 5.706], [-3.974, 6.012, 5.687], [-4.008, 10.01, 5.674], [-4.021, 14.026, 5.65], [-6.016, 6.035, 7.02], [-1.984, 9.933, 7.056], [-6.04, 10.038, 7.055], [1.995, 6.008, 7.06], [-1.997, 6.011, 7.182], [-1.971, 2.074, 7.202], [-1.959, 11.992, 8.376], [-6.106, 8.017, 8.444], [2.074, 8.017, 8.476], [1.831, 4.006, 8.478], [-1.996, 7.998, 8.609], [-2.035, 4.089, 8.741], [-3.961, 11.984, 9.594], [-4.143, 8.023, 9.826], [0.125, 8.059, 9.881], [-4.024, 15.944, 9.982], [-0.156, 12.085, 9.981], [1.828, 3.926, 10.99], [-1.32, 4.231, 11.15], [-4.154, 10.002, 11.226], [-4.024, 13.814, 11.348], [0.637, 6.146, 11.372], [0.04, 1.994, 11.38], [0.142, 9.977, 11.39], [-4.493, 6.166, 11.39], [3.852, 8.119, 13.354], [-1.816, 2.699, 13.389], [0.815, 8.087, 13.39], [-2.459, 13.475, 13.394], [-5.099, 8.095, 13.393], [-2.158, 8.127, 13.407], [2.481, 5.423, 13.419], [-3.421, 5.38, 13.477], [-0.475, 5.356, 13.502], [-3.841, 10.813, 13.51], [1.215, 2.739, 13.521], [-0.801, 10.771, 13.524], [-6.606, 7.215, 14.486], [2.389, 7.215, 14.518], [-0.617, 7.196, 14.545], [-3.592, 7.199, 14.552], [-2.275, 9.866, 14.573], [-0.918, 12.56, 14.586], [-3.942, 12.585, 14.587], [-5.257, 9.86, 14.604], [-0.269, 1.832, 14.616], [0.725, 9.858, 14.617], [-1.919, 4.47, 14.648], [1.068, 4.517, 14.653], [-4.064, 14.349, 15.69], [2.274, 8.951, 15.714], [-5.065, 6.318, 15.714], [-6.727, 8.944, 15.716], [-2.057, 6.305, 15.732], [0.946, 6.32, 15.736], [-0.732, 8.953, 15.741], [-3.719, 8.961, 15.74], [-2.388, 11.667, 15.743], [-3.39, 3.613, 15.77], [-0.386, 3.596, 15.776], [-5.386, 11.664, 15.773], [-2.187, 8.066, 18.019], [-0.521, 5.413, 18.022], [1.166, 2.706, 18.026], [-5.196, 8.07, 18.011], [-3.534, 5.414, 18.015], [-1.852, 2.701, 18.027], [3.83, 8.068, 18.007], [-2.53, 13.441, 18.003], [-0.858, 10.738, 18.023], [0.822, 8.07, 18.016], [2.494, 5.428, 18.012], [-3.847, 10.742, 18.02], [-2.058, 6.295, 20.301], [-0.385, 3.62, 20.297], [-6.734, 8.966, 20.3], [-5.066, 6.297, 20.298], [-3.394, 3.622, 20.296], [2.288, 8.965, 20.302], [-4.062, 14.316, 20.3], [-2.391, 11.644, 20.297], [-0.72, 8.967, 20.301], [0.95, 6.296, 20.3], [-5.396, 11.643, 20.296], [-3.727, 8.968, 20.299], [-3.607, 7.192, 21.447], [-1.935, 4.516, 21.445], [-0.264, 1.843, 21.447], [-6.613, 7.191, 21.448], [-0.932, 12.538, 21.444], [0.738, 9.863, 21.446], [2.409, 7.19, 21.449], [-3.939, 12.538, 21.445], [-2.269, 9.865, 21.446], [-0.599, 7.19, 21.449], [1.073, 4.517, 21.445], [-5.276, 9.864, 21.445], [-2.149, 8.09, 22.599], [-0.477, 5.412, 22.598], [1.195, 2.74, 22.596], [-5.155, 8.088, 22.598], [-3.484, 5.414, 22.597], [-1.814, 2.74, 22.597], [3.868, 8.086, 22.6], [-2.48, 13.434, 22.598], [-0.81, 10.763, 22.596], [0.86, 8.087, 22.6], [2.532, 5.413, 22.599], [-3.817, 10.763, 22.597], [-2.03, 6.316, 24.872], [-0.352, 3.629, 24.878], [-6.701, 8.985, 24.884], [-5.024, 6.313, 24.886], [-3.358, 3.645, 24.886], [2.329, 8.982, 24.882], [-4.017, 14.334, 24.886], [-2.353, 11.667, 24.886], [-0.687, 9.007, 24.876], [0.986, 6.309, 24.875], [-5.364, 11.661, 24.88], [-3.705, 9.002, 24.877]]}, "structure_relaxed_in_r2scan": {"lattice_angstrom": [[4.01, 8.019, 0.0], [-8.019, 8.019, 0.0], [2.196, 0.034, 42.786]], "species": ["Ti", "Ti", "Ti", "Ti", "Ti", "Ti", "Ti", "Ti", "Ti", "Ti", "Ti", "Ti", "C", "C", "C", "C", "C", "C", "C", "C", "C", "C", "C", "C", "Ti", "Ti", "Ti", "Ti", "Ti", "Ti", "Ti", "Ti", "Ti", "Ti", "Ti", "Ti", "As", "As", "As", "As", "As", "As", "Ga", "Ga", "Ga", "Ti", "Ti", "Ga", "Ga", "Ga", "As", "As", "As", "As", "As", "As", "Ga", "Ga", "Ga", "Ga", "Ga", "Ga", "As", "As", "As", "As", "As", "As", "Ga", "Ga", "Ga", "Ga", "Ga", "Ga", "As", "As", "As", "As", "As", "As", "Ga", "Ga", "Ga", "Ga", "Ga", "Ga", "As", "As", "As", "As", "As", "As", "Ga", "Ga", "Ga", "Ga", "Ga", "Ga", "As", "As", "As", "As", "As", "As", "Ga", "Ga", "Ga", "Ga", "Ga", "Ga", "As", "As", "As", "As", "As", "As", "Ga", "Ga", "Ga", "Ga", "Ga", "Ga", "As", "As", "As", "As", "As", "As", "Ga", "Ga", "Ga", "Ga", "Ga", "Ti", "Ga", "As", "As", "As", "As", "As", "As", "Ti", "Ti", "Ti", "Ti", "Ti", "Ti", "Ti", "Ti", "Ti", "Ti", "Ti", "Ti", "C", "C", "C", "C", "C", "C", "C", "C", "C", "C", "C", "C", "Ti", "Ti", "Ti", "Ti", "Ti", "Ti", "Ti", "Ti", "Ti", "Ti", "Ti", "Ti", "Al", "Al", "Al", "Al", "Al", "Al", "Al", "Al", "Al", "Al", "Al", "Al", "Ti", "Ti", "Ti", "Ti", "Ti", "Ti", "Ti", "Ti", "Ti", "Ti", "Ti", "Ti", "C", "C", "C", "C", "C", "C", "C", "C", "C", "C", "C", "C", "Ti", "Ti", "Ti", "Ti", "Ti", "Ti", "Ti", "Ti", "Ti", "Ti", "Ti", "Ti", "Al", "Al", "Al", "Al", "Al", "Al", "Al", "Al", "Al", "Al", "Al", "Al"], "cartesian_positions_angstrom": [[-2.707, 5.362, -15.661], [-4.372, 8.08, -15.673], [-1.349, 8.051, -15.651], [0.314, 5.394, -15.646], [-1.026, 2.704, -15.643], [-0.01, 10.712, -15.63], [-6.037, 10.748, -15.629], [1.664, 8.038, -15.617], [-1.67, 13.39, -15.644], [-7.366, 8.061, -15.632], [-4.675, 13.407, -15.619], [-3.022, 10.745, -15.619], [-2.847, 7.162, -14.576], [-5.8, 7.187, -14.521], [-1.15, 4.493, -14.509], [-4.495, 9.853, -14.508], [0.519, 1.827, -14.491], [1.873, 4.492, -14.497], [0.193, 7.142, -14.47], [-1.476, 9.802, -14.491], [3.229, 7.15, -14.457], [1.532, 9.822, -14.438], [-3.112, 12.514, -14.46], [-4.132, 4.464, -14.455], [-1.324, 6.262, -13.392], [-4.289, 6.268, -13.382], [3.092, 8.927, -13.335], [-2.58, 3.568, -13.33], [-2.97, 8.924, -13.358], [0.377, 3.642, -13.35], [-1.532, 11.531, -13.319], [0.059, 8.918, -13.33], [-3.184, 14.283, -13.337], [1.768, 6.223, -13.309], [-5.952, 8.982, -13.338], [-4.584, 11.66, -13.286], [-2.957, 7.156, -11.407], [0.007, 5.525, -11.363], [0.088, 10.554, -11.327], [-4.52, 13.658, -11.318], [-4.552, 9.988, -11.292], [-0.06, 2.112, -11.277], [-5.583, 7.375, -11.154], [-2.104, 12.722, -11.054], [1.712, 7.603, -11.049], [1.838, 3.921, -10.808], [-2.166, 9.802, -10.57], [-1.999, 2.328, -9.761], [-1.674, 6.165, -9.624], [-6.183, 9.908, -9.274], [-2.084, 11.789, -8.74], [1.948, 8.153, -8.637], [-5.952, 7.67, -8.592], [-1.864, 8.244, -8.443], [1.926, 4.191, -8.32], [-2.03, 4.192, -8.31], [-4.022, 15.936, -7.22], [-0.17, 12.068, -7.16], [-3.963, 12.006, -7.152], [-3.94, 8.003, -7.122], [0.055, 8.116, -7.035], [-0.031, 4.01, -6.91], [-0.01, 1.907, -5.686], [0.009, 6.08, -5.628], [0.012, 10.106, -5.647], [-4.028, 6.016, -5.678], [-4.006, 10.016, -5.692], [-4.012, 14.003, -5.693], [-6.015, 6.015, -4.253], [-6.015, 10.024, -4.253], [2.005, 6.015, -4.253], [-2.005, 2.005, -4.253], [-2.005, 6.015, -4.253], [-2.005, 10.024, -4.253], [-6.015, 8.019, -2.835], [2.005, 4.01, -2.835], [2.005, 8.019, -2.835], [-2.005, 4.01, -2.835], [-2.005, 8.019, -2.835], [-2.005, 12.029, -2.835], [-4.01, 4.01, -1.418], [-4.01, 8.019, -1.418], [-4.01, 12.029, -1.418], [0.0, 0.0, -1.418], [0.0, 4.01, -1.418], [0.0, 8.019, -1.418], [-4.01, 6.015, 0.0], [-4.01, 10.024, 0.0], [-4.01, 14.034, 0.0], [0.0, 2.005, 0.0], [0.0, 6.015, 0.0], [0.0, 10.024, 0.0], [-2.005, 2.005, 1.418], [-2.005, 6.015, 1.418], [-2.005, 10.024, 1.418], [-6.015, 6.015, 1.418], [-6.015, 10.024, 1.418], [2.005, 6.015, 1.418], [-2.005, 4.01, 2.835], [-2.005, 8.019, 2.835], [-2.005, 12.029, 2.835], [-6.015, 8.019, 2.835], [2.005, 4.01, 2.835], [2.005, 8.019, 2.835], [0.0, 0.0, 4.253], [0.0, 4.01, 4.253], [0.0, 8.019, 4.253], [-4.01, 4.01, 4.253], [-4.01, 8.019, 4.253], [-4.01, 12.029, 4.253], [-0.024, 2.025, 5.669], [-0.021, 6.008, 5.68], [0.055, 10.025, 5.698], [-3.972, 6.01, 5.681], [-4.002, 10.007, 5.668], [-4.015, 14.025, 5.644], [-6.012, 6.021, 7.025], [-1.975, 9.928, 7.054], [-6.032, 10.035, 7.052], [2.009, 5.99, 7.061], [-1.995, 5.982, 7.174], [-1.967, 2.08, 7.202], [-1.993, 11.977, 8.387], [-6.093, 8.006, 8.438], [2.109, 8.01, 8.456], [1.766, 3.994, 8.447], [-1.969, 7.98, 8.582], [-2.06, 4.079, 8.757], [-4.008, 11.911, 9.598], [-4.114, 7.976, 9.807], [0.161, 8.038, 9.865], [-3.999, 15.889, 10.014], [-0.192, 12.06, 10.021], [1.854, 3.942, 11.01], [-1.24, 4.245, 11.164], [-4.045, 9.881, 11.274], [-4.031, 13.749, 11.342], [0.676, 6.182, 11.398], [0.109, 1.933, 11.391], [0.226, 9.94, 11.388], [-4.518, 6.156, 11.389], [3.834, 8.157, 13.385], [-1.799, 2.713, 13.393], [0.825, 8.095, 13.393], [-2.473, 13.485, 13.404], [-5.131, 8.138, 13.389], [-2.184, 8.135, 13.383], [2.48, 5.439, 13.438], [-3.421, 5.399, 13.484], [-0.463, 5.353, 13.497], [-3.874, 10.836, 13.503], [1.202, 2.78, 13.537], [-0.823, 10.783, 13.489], [-6.621, 7.233, 14.476], [2.387, 7.225, 14.534], [-0.62, 7.204, 14.518], [-3.605, 7.215, 14.527], [-2.284, 9.877, 14.546], [-0.919, 12.575, 14.558], [-3.943, 12.601, 14.586], [-5.271, 9.88, 14.613], [-0.276, 1.851, 14.628], [0.72, 9.876, 14.592], [-1.921, 4.479, 14.638], [1.062, 4.537, 14.668], [-4.067, 14.366, 15.694], [2.262, 8.971, 15.718], [-5.062, 6.334, 15.698], [-6.731, 8.959, 15.727], [-2.057, 6.315, 15.722], [0.936, 6.338, 15.742], [-0.736, 8.964, 15.711], [-3.72, 8.976, 15.727], [-2.39, 11.684, 15.728], [-3.395, 3.621, 15.748], [-0.396, 3.609, 15.784], [-5.38, 11.679, 15.781], [-2.226, 8.055, 18.004], [-0.565, 5.405, 18.017], [1.135, 2.697, 18.026], [-5.231, 8.061, 18.002], [-3.581, 5.404, 18.001], [-1.9, 2.704, 18.023], [3.79, 8.067, 18.005], [-2.57, 13.432, 17.99], [-0.899, 10.724, 18.005], [0.766, 8.072, 18.009], [2.455, 5.419, 18.01], [-3.876, 10.73, 18.012], [-2.063, 6.303, 20.293], [-0.391, 3.63, 20.292], [-6.739, 8.975, 20.293], [-5.071, 6.304, 20.291], [-3.398, 3.631, 20.29], [2.281, 8.974, 20.295], [-4.068, 14.325, 20.294], [-2.394, 11.651, 20.289], [-0.726, 8.976, 20.293], [0.946, 6.305, 20.294], [-5.402, 11.65, 20.29], [-3.732, 8.978, 20.291], [-3.614, 7.2, 21.44], [-1.944, 4.524, 21.442], [-0.273, 1.852, 21.442], [-6.621, 7.198, 21.443], [-0.94, 12.546, 21.439], [0.729, 9.872, 21.441], [2.4, 7.198, 21.445], [-3.947, 12.546, 21.439], [-2.277, 9.874, 21.44], [-0.608, 7.198, 21.443], [1.065, 4.525, 21.441], [-5.284, 9.873, 21.442], [-2.161, 8.097, 22.591], [-0.488, 5.42, 22.588], [1.183, 2.746, 22.59], [-5.166, 8.095, 22.59], [-3.496, 5.423, 22.589], [-1.825, 2.745, 22.59], [3.856, 8.094, 22.591], [-2.492, 13.44, 22.591], [-0.822, 10.77, 22.587], [0.847, 8.094, 22.591], [2.521, 5.419, 22.59], [-3.828, 10.77, 22.589], [-1.997, 6.341, 24.86], [-0.325, 3.647, 24.87], [-6.673, 9.001, 24.878], [-4.994, 6.334, 24.876], [-3.331, 3.667, 24.878], [2.363, 8.993, 24.879], [-3.995, 14.361, 24.882], [-2.323, 11.678, 24.878], [-0.658, 9.028, 24.866], [1.016, 6.324, 24.865], [-5.345, 11.678, 24.872], [-3.687, 9.027, 24.864]]}}], "notes_on_the_results": {"notes": ["in cell 1 the two interfaces together are rich in the semiconductor's anions, as the search could choose among a face's endings and add atoms; a real contact with fewer to draw on could have another barrier", "a negative interface energy may mean that the two crystals gain by reacting, or may come from where a free chemical potential was put in its range. The barrier is that of the arrangements found, and another search could give a different one", "the search could add or remove atoms at the chemical potentials given, as if from a reservoir, and the interface energy includes what that gained; had the two crystals been their only source, with pure elements left over, the same cells would give 1.45 J/m², or less if those elements reacted in turn", "the calculated gap is 0.2 to 0.4 eV narrower than the measured one"]}, "run_times": ["structure search with the learned potential PET-MAD, 2 runs (237 to 287 atoms): 1,457 to 1,706 s each on 16 vCPUs (AMD EPYC).", "r²SCAN relaxation in our DFT code (237 atoms): 213 s on 60 vCPUs (AMD EPYC).", "r²SCAN single point in our DFT code (237 atoms): 2,647 s on 60 vCPUs (Intel Xeon)."]}